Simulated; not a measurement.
{"formula": "Pb4Zr3TiO12", "space_group": "P1", "property": "point defect", "of": {"defect": "Al on Ti's site"}, "method": {"name": "HSE06 supercell at one k-point, with the atoms held where r²SCAN left them after a search in PBEsol, and corrected for its size", "program": "VASP 6.6.1, with our DFT code for the band gap and the permittivities, and pydefect 0.10.1 for the correction", "known_error": "Only two deep acceptors' levels were checked, which were 0.06 and 0.13 eV deeper than measured."}, "notes": ["Charges from +1 to −1 were calculated, in a supercell of 60 atoms whose images lie 10.1 Å apart. There, at one mean-value k-point, away from Γ, VASP relaxed ten defect structures with PBEsol, and then, with r²SCAN, the best at each charge that the defect held. A relaxation stops, often at its first step in the second functional, once it is predicted to gain under 4 meV more in the first or 8 meV in the second, and that gain is counted. One that runs out of steps may have up to 50 meV left. The size correction (after Kumagai and Oba) uses a static permittivity of 36 to 136 by axis.", "This Al has no valence electron left to give once the defect's charge is −1, so at +1 the further holes are on the host's atoms. Only the nearest neighbours are listed, so longer bonds may be left out.", "In such a compound of Pb and Ti, HSE06's gap may be too wide as well as too narrow, and the levels' depths err with it.", "The remaining notes are on the crystal's structure and ground state.", "In a wide-gap oxide of Ti, V, Nb, Ta, Mo or W, the gap in r²SCAN is typically 0 to 15% below the measured edge of absorption, by our tests.", "With spin–orbit coupling a gap in r²SCAN is usually too narrow, so it needn't be nearer the real one than the gap without."], "caution": "Some of these results are doubtful; see the notes after them.", "values": {"host_band_gap_eV": 3.97, "stable_charges": null, "transition_levels": [{"charges": "+1/-1", "above_valence_band_eV": null, "below_conduction_band_eV": null}]}, "structure": {"cell": {"a": 5.81, "b": 5.876, "c": 10.075, "alpha": 73.4, "beta": 90.15, "gamma": 60.12}, "sites": [["Pb", "1a", 0, 0, 0], ["Pb", "1a", 0.2376, 0.5019, 0.7444], ["Pb", "1a", 0.4798, 0.0087, 0.476], ["Pb", "1a", 0.7277, 0.5178, 0.2364], ["Zr", "1a", 0.1369, 0.6946, 0.3721], ["Zr", "1a", 0.6442, 0.6903, 0.8777], ["Zr", "1a", 0.892, 0.1885, 0.6255], ["Ti", "1a", 0.3901, 0.1994, 0.1219], ["O", "1a", 0.0122, 0.8871, 0.5159], ["O", "1a", 0.0321, 0.3847, 0.0228], ["O", "1a", 0.0361, 0.3901, 0.4848], ["O", "1a", 0.2971, 0.8864, 0.7402], ["O", "1a", 0.3059, 0.9024, 0.2602], ["O", "1a", 0.3111, 0.3876, 0.2541], ["O", "1a", 0.5038, 0.9061, 0.0148], ["O", "1a", 0.5144, 0.39, 0.5116], ["O", "1a", 0.5263, 0.3901, -0.0004], ["O", "1a", 0.7748, 0.9036, 0.2382], ["O", "1a", 0.8227, 0.8853, 0.7706], ["O", "1a", 0.82, 0.3858, 0.7708]], "relaxed_in": "r²SCAN", "starting_structure": "a calculated one from the Materials Project"}, "ground_state": {"method": "r²SCAN", "program": "our DFT code", "energy_above_hull_meV_per_atom": 35, "magnetic_order": "none"}, "notes_on_the_results": {"notes": ["VASP then ran HSE06 on four of the defect's structures and on the perfect cell, with the atoms held. Those are the states that were stable in r²SCAN or might become so, and the hybrid hasn't tested any other charge. The valence-band top is the perfect cell's highest level, moved by r²SCAN's step from its k-point to the true top, and the gap of 4.0 eV is HSE06's by our DFT code. These values leave out spin–orbit coupling, which narrows the ground state's gap by 0.10 eV.", "The study in r²SCAN has these doubts. At a charge of +1, but for the move of the valence-band top to HSE06's, holes are bound hardly more deeply than in the perfect crystal, if at all, and may lie on the host. So that charge isn't counted. Whether a charge more positive than −1 is stable isn't known, since that turns on an energy that this method can't give. The hybrid ran only on its structures, so a level beside a charge of +1 isn't settled here either.", "As the Fermi level rises through the gap, the defect's charge seems to go from +1 to −1. (+1/−1) isn't settled: at a charge of 0, the study in r²SCAN, with self-interaction taken out, traps its hole, and the hybrid binds it less than that study does, and by under 0.6 eV if at all, on a structure from that study. Whatever that state's energy, the charges +1 and −1 cross 0.36 eV above the valence-band top and 3.61 eV below the conduction-band bottom, so the acceptor level is at least that deep. The charge of +1 may not be stable at all, since the state at a charge of 0 may lie lower.", "Counting from the valence-band top, the study from r²SCAN's energies, in the same gap, has (+1/−1) at 0.46 eV. Not all of that study's levels are settled.", "At a charge of −1, it has 6 O at 1.90 to 2.04 Å, where Ti had 6 O at 1.87 to 2.17 Å. At a charge of +1, it has 6 O at 1.89 to 2.07 Å, where Ti had 6 O at 1.87 to 2.17 Å.", "At a charge of +1 at least one starting structure didn't settle, or rearranged the whole cell, and is left out.", "These further numbers aren't settled. A state at a charge of 0 isn't counted, since a carrier is bound less than in r²SCAN with its self-interaction taken out. If it is counted, then by HSE06's own states, at +1, 0 and −1, the metastable (0/−1) lies 0.14 eV above the valence-band top.", "Another form of this crystal is 4 meV per atom lower, so this one may be unstable to a distortion that this supercell can't hold."]}, "run_times": {"this_property": ["Our DFT code, r²SCAN single point (20 atoms, 32 k-points): 38 s on 4 vCPUs (Intel Xeon).", "Our DFT code, HSE06 single point with band energies (20 atoms, 24 k-points, bands at 3 k-points): 2.1 min on 16 vCPUs (AMD EPYC).", "Our DFT code, r²SCAN single point with band energies (20 atoms, 75 k-points, bands at 4 k-points): 14 s on 16 vCPUs (AMD EPYC).", "Our DFT code, r²SCAN DFPT Γ-point phonons, permittivity and Born charges with their ground state (20 atoms, 32 k-points, further k-points of its own for the field's response): 1.8 min on 16 vCPUs (AMD EPYC).", "Our DFT code, r²SCAN DFPT Γ-point phonons with their ground state (20 atoms, 140 k-points): 4.0 min on 16 vCPUs (AMD EPYC).", "pydefect, finite-size charge corrections, 24 runs: 1 to 3 s each on 4 vCPUs (AMD EPYC), summing to 58 s.", "Its runs, timed or not, include those on the perfect crystal, and the semilocal search for the defect's structures."]}}